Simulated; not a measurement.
{"formula": "K2SiP2", "space_group": "Ibam", "property": "band gap", "method": {"name": "HSE06, without phonons or spin–orbit coupling, but for the values that name the coupling", "program": "dft", "known_error": "In our tests on 150 semiconductors to which it gave 1 to 4 eV, HSE06 missed the measured gap by 0.3 eV on average, and was up to about 1 eV too narrow in ionic ones."}, "notes": ["HSE06's band edges were sought on its k-mesh, at points where the ground state's bands lie at or near their edges, and where its own levels pointed to a narrower gap. So a place that symmetry doesn't fix is usually taken from those bands, and is only rough.", "Coordinates of k are in the reciprocal axes of the conventional cell."], "structure": {"cell": {"a": 6.805, "b": 12.898, "c": 6.071}, "sites": [["K", "8j", 0.1603, 0.3536, 0], ["Si", "4a", 0, 0, 0.25], ["P", "8j", 0.1666, 0.0968, 0]], "relaxed_in": "r²SCAN+rVV10", "starting_structure": "a calculated one from the Materials Project"}, "values": {"band_gap_eV": 1.98, "gap_type": "indirect", "valence_top_at": "zone-boundary point k = (0, 1, 0)", "conduction_bottom_at": "near k = (0, 0, 0.59)", "least_direct_gap_eV": 2.55, "least_direct_gap_at": "near k = (0, 0, 0.57)", "band_gap_with_spin_orbit_eV": 1.98}, "ground_state": {"method": "r²SCAN+rVV10", "program": "dft", "energy_above_hull_meV_per_atom": 0, "band_gap_eV": 1.49, "magnetic_order": "none"}, "notes_on_the_results": {"notes": ["Spin–orbit coupling doesn't change the gap in r²SCAN on this structure, and so is taken not to change HSE06's."]}, "run_times": {"this_property": ["HSE06 single point with band energies (10 atoms, 75 k-points, bands at 6 k-points): 20 s on 16 vCPUs (AMD EPYC).", "r²SCAN single point, 2 runs (10 atoms): 6 s (32 k-points) and 10 s (147 k-points) on 4 vCPUs (AMD EPYC).", "r²SCAN single point with band energies, 3 runs (10 atoms, 32 k-points): from 7 s (bands at 10 k-points) to 14 s (bands at 64 k-points) on 4 vCPUs (AMD EPYC), summing to 30 s.", "r²SCAN+SOC single point with band energies (10 atoms, 32 k-points, with a search for the band edges over many further k-points): 10 s on 16 vCPUs (AMD EPYC).", "Together these used 11 vCPU-minutes.", "Of these, the runs added for a study of the band edges with spin–orbit coupling (methods run: r²SCAN, r²SCAN+SOC) used 5.7 vCPU-minutes.", "A calculation may also rest on runs that weren't added for it."]}}